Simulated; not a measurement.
{"formula": "KBF4", "space_group": "Pnma", "property": "lattice thermal conductivity", "of": {"temperature_K": 600}, "method": {"name": "the phonons' Boltzmann equation with three-phonon, four-phonon and isotope scattering, and wave-like tunnelling between branches, on forces from r²SCAN", "program": "Our DFT code, phono3py 4.13 and FourPhonon 1.3, with our own scripts for the force constants", "known_error": "In our tests near 300 K, some in PBEsol, crystals that were too anharmonic for this method or had imaginary modes came out at 0.3 to 4 times the measured value."}, "notes": ["An element's sites are numbered in the order in which the structure lists them.", "Wavevectors q are in the reciprocal axes of the conventional cell.", "The remaining notes are on the crystal's structure and ground state.", "The gap of a halide in r²SCAN is typically 25 to 35% too narrow, by our tests."], "caution": "Some of these results are doubtful; see the notes after them.", "values": {"conductivity_W_per_m_K": null}, "structure": {"cell": {"a": 8.577, "b": 5.389, "c": 6.964}, "sites": [["K", "4c", 0.1829, 0.25, 0.1594], ["B", "4c", 0.066, 0.25, 0.6886], ["F", "4c", 0.1878, 0.25, 0.5551], ["F", "4c", 0.4217, 0.25, 0.9029], ["F", "8d", 0.0789, 0.0381, 0.806]], "relaxed_in": "r²SCAN", "starting_structure": "a measured one from the Crystallography Open Database"}, "ground_state": {"method": "r²SCAN", "program": "our DFT code", "energy_above_hull_meV_per_atom": 0, "magnetic_order": "none"}, "notes_on_the_results": {"notes": ["The conductivity isn't settled, since at 600 K the calculated widths of its phonons are on average 55.3% of their frequencies, counting none as over 100%, and we trust this perturbation theory only up to 8%. Without four-phonon scattering, whose calculated rates are unsure once they are so high, the mean width would be 10.2%. The fitted force constants give no imaginary phonon.", "The solution itself came to 1.12 W/(m K), as a mean over directions. That and the figures below may be far off, and count as no values. In our tests, crystals that were too anharmonic mostly came out at 0.4 to 0.9 times their measured conductivities, but CuI at 4 times. The force constants were fitted to the forces in 58 randomly displaced supercells, with Born charges found by perturbation theory in our DFT code with r²SCAN.", "By direction, the solution came to 1.27 W/(m K) along a, 1.03 along b and 1.06 along c.", "The heat capacity is 2.74 MJ/(m³ K). In displacements as large as classical thermal motion's, the cubic forces are 22% of the harmonic ones. The strongest bonds set that figure, which says little of a loosely held atom. Over all the modes, most of which carry little heat, the phonons' widths are on average 55.3% of their frequencies, and would be 10.2% without four-phonon scattering. Four-phonon collisions make 75% of the scattering of those that carry the heat.", "Half of the heat is carried by phonons below 49 cm⁻¹, and nine tenths below 1030, in a spectrum that reaches 1179 and whose widest gap runs from 772 to 1016. Half is carried by free paths of over 0.16 nm, in modes that hold 1.3% of the heat capacity. Half is carried by phonons that are faster than 1.7 km/s, and half by those that live longer than 0.12 ps. These medians follow whichever modes still carry the heat, so more scattering can raise them.", "By frequency, in steps of 200 cm⁻¹ from zero, the shares of the heat are 85, 3, 2, 0, 0 and 10%. By branch, counted from the lowest at each wavevector, the first 6 carry 20, 20, 11, 1, 1 and 1%, and the other 66 together 47%.", "These are the 8 modes with the largest shares of the heat on this mesh of 245 wavevectors, each with its number of equivalent wavevectors, its frequency, speed and lifetime, and their joint share: branch 2 at q = (0, 0, 1/7), ×2, 16 cm⁻¹, 2.2 km/s, 2.1 ps, 5.2%; branch 1 at q = (1/5, 1/7, 1/7), ×8, 23 cm⁻¹, 1.9 km/s, 0.67 ps, 4.6%; branch 3 at q = (1/5, 0, 0), ×2, 29 cm⁻¹, 3.6 km/s, 0.53 ps, 4.3%; branch 2 at q = (1/5, 0, 0), ×2, 17 cm⁻¹, 2.2 km/s, 1.1 ps, 3.2%; branch 2 at q = (0, 1/7, 0), ×2, 19 cm⁻¹, 2.2 km/s, 0.68 ps, 2.5%; branch 3 at q = (0, 0, 1/7), ×2, 29 cm⁻¹, 4.0 km/s, 0.29 ps, 2.4%; branch 2 at q = (1/5, 0, 1/7), ×4, 24 cm⁻¹, 2.3 km/s, 0.39 ps, 2.1%; branch 3 at q = (0, 1/7, 0), ×2, 32 cm⁻¹, 3.4 km/s, 0.23 ps, 1.9%. The modes nearest Γ also stand for the longer waves that the mesh misses, so their shares, and those of the lowest frequencies, depend on the mesh. The four-phonon rates are sampled at random, so the lifetime and share of a mode that is scattered mostly that way can be far off.", "It would be 18% higher without four-phonon scattering, the same with one isotope of each element, and the same by relaxation times. Tunnelling between modes gives 97% of it, or 1.1 W/(m K), which is left out of the shares of the heat above. In grains of 100 nm, whose walls scatter every phonon, it is 1.12 W/(m K), or 100% as much. That includes 1.1 W/(m K) of tunnelling, which was calculated again with the walls' scattering added to the modes' widths. Of the heat in those grains, tunnelling aside, half is carried below 51 cm⁻¹ and nine tenths below 1030, and the lowest three branches carry 50%. With tunnelling, the conductivity within such a grain is 1.27 W/(m K) along a, 1.03 along b and 1.06 along c. Tunnelling isn't calculated again for the mean values without four-phonon scattering and with one isotope of each element, but is held at 1.1 W/(m K).", "By the fitted force constants, the lowest optical mode at Γ is 47 cm⁻¹, moving the atoms mostly along b, with 81% of its kinetic energy on F (49% on F2 and 22% on F3) and 14% on K; and the lowest mode of the waves that double the cell, at q = (0, 0, 1/2), is 31 cm⁻¹, moving the atoms mostly along b, with 61% of its kinetic energy on F (32% on F3 and 21% on F2) and 32% on K. Under 40 cm⁻¹ the fit can be off by tens of cm⁻¹, and can hide a weak instability. A mode can be low because its atoms are heavy, so these shares needn't show which atom is held most loosely.", "At 600 K its phonons are strongly damped. Heat then also shifts their frequencies, which is left out, and can change the value by a third or more. The widths and the four-phonon share may be too high, and the conductivity too low, since the crystal has stiff bonds, with phonons up to 1179 cm⁻¹, and where such bonds swing, as in a molecular ion, this method can overstate four-phonon scattering.", "A separate calculation of its harmonic spectrum, by frozen waves, found no imaginary mode at its own wavevectors.", "The remaining notes are on the crystal's structure and ground state.", "Only estimates put some other structures of this formula higher, so one may still be lower. They rest partly on a stored DFT result in ABINIT's r²SCAN, shifted by a fit to the scale of our DFT code's r²SCAN, and partly on a structure that a learned potential relaxed, and DFT didn't."]}, "run_times": {"this_property": ["Drawing of randomly displaced supercells: 2 s on 4 vCPUs (AMD EPYC).", "Our DFT code, r²SCAN single point, 62 runs: from 7 s (72 atoms, 4 k-points) to 22 s (120 atoms, 6 k-points) on 16 vCPUs (AMD EPYC), summing to 12 min.", "Our DFT code, r²SCAN DFPT permittivity and Born charges with their ground state (24 atoms, 36 k-points, further k-points of its own for the field's response): 15 s on 16 vCPUs (AMD EPYC).", "phono3py and FourPhonon, phonon Boltzmann transport with three-phonon scattering and randomly sampled four-phonon processes, after a fit of force constants to given forces (24 atoms, 245 three-phonon q-points): 5.0 min on 16 vCPUs (Intel Xeon).", "Together these used 4.6 vCPU-hours."]}}